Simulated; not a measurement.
{"subject": "A step of wet etching: the Si–H bond of Si–H at a corner of a ten-atom cage cut from silicon and capped with H, as on a (111) face, attacked in water by F⁻, with 3 further water molecules", "context": "The cluster is a free molecule that stands for one site of silicon, with no lattice to hold it. The etchant is met in ammonium fluoride and buffered HF. Clusters and etchants are crossed systematically, so this needn't be a workable etch, and one step's rate isn't a film's etch rate.", "cluster_smiles": "[SiH2]1[SiH]2[SiH2][SiH]3[SiH2][SiH]1[SiH2][Si:1]([H:2])([SiH2]2)[SiH2]3", "etchant_smiles": "[F-:3]", "numbered_atoms": "1 is the centre, 2 leaves it, and 3 or an atom like it attacks. Protons on N, O, S and halogens are free to move, so the names are of the starting forms.", "total_charge": -1, "method": {"search": "A learned potential (OrbMol-v2), with a correction for the solvent that we fitted to DFT, searched at random for the complexes, intermediates and saddles, with protons passing directly or by way of the other molecules. It kept only paths on which the named etchant breaks the named bond, though a water may bind the centre too, and which leave the cluster's other bonds whole. So an attack by another of the molecules, on another bond or on a capping group may be faster. Most of that search ran on a quicker network that we taught to copy the potential, which then refined the lowest. All structures are closed shells, so no path by way of radicals, or of the solid's own electrons and holes, was searched.", "structures_and_vibrations": "B3LYP-D4 in PySCF, in a C-PCM continuum of water with SMD's radii (but at least 2 Å for metals), then converged the lowest candidates, followed each saddle downhill to both its ends by relaxations in short steps, and gave the vibrations, by differences of its forces. Its basis is def2-SVP on H to F, and def2-TZVP on heavier atoms without the main groups' f functions, with diffuse functions on N, chalcogens and halogens. Every structure, vibration and energy here is from DFT or beyond. ", "energies": "Final energies are single points by PySCF, in the def2-TZVPD basis with density fitting, in SMD's continuum of water at 25 °C, with SMD18's radii for Br and I and at least 2 Å for each metal. Elements past Kr have def2's scalar-relativistic core potentials, and there is no other relativity, no spin–orbit coupling and no counterpoise correction. The second continuum is C-PCM, with 1.2 times the van der Waals radii (1.32 Å for H, and at least 2.4 Å for metals) and no surface tensions. The values in a vacuum are on the same structures. There most ions with two or more negative charges don't bind their last electrons, which only the basis holds in. CCSD(T) is a composite estimate of its basis limit in a vacuum, with ωB97M-V's solvation energy added: Hartree–Fock in quadruple zeta, MP2's correlation extrapolated from triple and quadruple zeta (both by PySCF), and Psi4's DLPNO-CCSD(T) less its local MP2 in triple zeta, with its normal cut-offs, but for a tight one on pairs and looser ones on triples. The bases are jun-cc-pV(n+d)Z for H, B to F and Al to Cl, cc-pwCVnZ for the d block, and aug-cc-pwCVnZ less its highest diffuse shell for the heavier p block, with core potentials from Cu on. The d block's outer cores and the heavier p block's d shells are correlated, and other cores are frozen. On 14 small reactions of ours, the local approximation was 0.014 eV (0.6% of their mean size) from canonical CCSD(T) on average, and at most 0.04 eV (3%), and bound every complex a little too weakly.", "charges_and_bond_orders": "Charges, Wiberg's bond orders (both in intrinsic atomic orbitals) and frontier levels are ωB97M-V's in SMD. Atoms are numbered by their lines in that point's own structure, and angles are in degrees.", "free_energies": "A free energy adds to each method's energy the zero-point and thermal terms of a rigid rotor and harmonic oscillator, with Grimme's free-rotor entropy for soft modes, at 1 mol/L. Each state is the lowest arrangement that was found for it, with no symmetry number or entropy of conformers, so values are for one bond. Changes of conformer and of hydrogen bonds, the moves of protons away from an intermediate's centre or within the reactants' and products' complexes, and a metal's uptake of water are all taken to be fast.", "barriers_and_rates": "The barrier is the largest rise in free energy along the path, from the separate reactants, their complex, or any intermediate that is reached before that rise's top. B3LYP-D4, with estimated thermal terms, judges which minima off the path are so reached. But where such a minimum seemed deep enough to raise the barrier, and its way in lay within about 30 kJ/mol of that top, ωB97M-V at 25 °C settles it for all methods. Every method's barrier is along the path that is lowest by ωB97M-V, which needn't be its own lowest. Rates are Eyring's, with no tunnelling or recrossing. The continuum is that of pure water at 25 °C at every temperature, which is a rough stand-in for a hot or concentrated bath, and its own entropy is counted in the energy. Bringing molecules together costs a gas's entropy here, so a barrier from the separate reactants probably grows too fast with temperature, by roughly 15 kJ/mol in 100 K, and these rates give no reliable activation energy."}, "known_errors": "These calculations missed their check against measurements, in every method. On 31 measured rates of molecules in water, ωB97M-V's barriers are 13 kJ/mol (17%) off on average, which is over a hundredfold in rate. It orders 49 of 53 clearly different pairs of molecules' rates rightly, but its differences are about as far off as the measured ones are large. Against 19 etch rates of Si, Ge and their compounds, each taken as one site's barrier, it's 27 kJ/mol (30%) off, and orders only 16 of 21 clear pairs rightly, so it doesn't predict selectivities. Its 22 activation energies are 30 kJ/mol (51%) too low on average. No molecule tested an oxidation, fluoride's attack on Si, or any bond of Si or Ge but Si–O, and nothing tested HfO₂, ZrO₂, a low-k film or any III–V compound but AlN. For Si–Si and Si–H bonds, ωB97M-V's barriers are 4 kJ/mol (5%) off on average against five etch rates of silicon, in baths with no oxidant. In our own tests, three new searches in place of the one, with an earlier and less thorough way of following them up, moved 102 barriers by 4 kJ/mol (6%) on average, 13 of them by over 10, and by at most 26. Converging and vibrating the structures again in a triple-zeta basis on every atom moved 21 smaller cases' barriers by 1.2 kJ/mol (1.4%) on average, and by at most 4. The forces leave out the grid's response. Adding it, on a finer grid, moved 34 structures' free energies by 0.3 kJ/mol on average (0.4% of a typical barrier), and by at most 3.", "separate_reactants": {"about": "The zero of every level is the cluster alone at 1 mol/L, and the etchant together with its waters at 1 mol/L, each in the continuum.", "cluster": {"centre": "Si8", "centre's_charge": 0.03, "centre's_neighbours": [{"atoms": "Si8–H22", "group": "H, which leaves", "length_ang": 1.492, "bond_order": 0.96, "charge": -0.08}, {"atoms": "Si8–Si7", "group": "SiH₂(Si)", "length_ang": 2.347, "bond_order": 0.99, "charge": 0.24, "angle_from_the_leaving_atom": 110}, {"atoms": "Si8–Si9", "group": "SiH₂(Si)", "length_ang": 2.347, "bond_order": 0.99, "charge": 0.24, "angle_from_the_leaving_atom": 110}, {"atoms": "Si8–Si10", "group": "SiH₂(Si)", "length_ang": 2.347, "bond_order": 0.99, "charge": 0.24, "angle_from_the_leaving_atom": 110}], "highest_filled_eV": -9.508, "lowest_empty_eV": 0.382}, "etchant_with_its_waters": {"molecules": "F⁻ + 3 H₂O", "highest_filled_eV": -11.043, "imaginary_modes_counted_as_real_per_cm": ["44i"]}}, "mechanism": "associative: the centre takes a new group, and the bond breaks afterwards", "lowest_path_found": [{"point": "the reactants' complex", "molecules": "Si₁₀H₁₆ + F⁻ + 3 H₂O", "free_energy_at_25_C_kJ_per_mol": {"ωB97M-V": 31.4, "PBE0-D3(BJ)": 32.1, "r²SCAN-D4": 31.0, "LC-ωPBE-D3(BJ)": 32.1, "ωB97M-V in C-PCM": 40.6}, "energy_without_thermal_terms_by_ωB97M-V_kJ_per_mol": -25.9, "centre": "Si8", "centre's_charge": 0.03, "centre's_neighbours": [{"atoms": "Si8–H9", "group": "H, which leaves", "length_ang": 1.492, "bond_order": 0.96, "charge": -0.08}, {"atoms": "Si8–Si7", "group": "SiH₂(Si)", "length_ang": 2.346, "bond_order": 0.99, "charge": 0.24, "angle_from_the_leaving_atom": 110}, {"atoms": "Si8–Si10", "group": "SiH₂(Si)", "length_ang": 2.348, "bond_order": 0.99, "charge": 0.24, "angle_from_the_leaving_atom": 110}, {"atoms": "Si8–Si11", "group": "SiH₂(Si)", "length_ang": 2.347, "bond_order": 0.99, "charge": 0.24, "angle_from_the_leaving_atom": 110}], "imaginary_modes_counted_as_real_per_cm": ["24i"]}, {"point": "saddle 1", "what": "Between the two ends of its descents, Si8–F12 forms.", "unstable_mode_per_cm": "60i", "that_mode_mostly_changes": ["Si8–F12"], "free_energy_at_25_C_kJ_per_mol": {"ωB97M-V": 56.2, "PBE0-D3(BJ)": 64.1, "r²SCAN-D4": 57.7, "LC-ωPBE-D3(BJ)": 70.5, "ωB97M-V in C-PCM": 54.1}, "energy_without_thermal_terms_by_ωB97M-V_kJ_per_mol": -12.5, "centre": "Si8", "centre's_charge": 0.28, "centre's_neighbours": [{"atoms": "Si8–H9", "group": "H, which leaves", "length_ang": 1.49, "bond_order": 0.92, "charge": -0.12}, {"atoms": "Si8–Si7", "group": "SiH₂(Si)", "length_ang": 2.441, "bond_order": 0.84, "charge": 0.1, "angle_from_the_leaving_atom": 92}, {"atoms": "Si8–Si10", "group": "SiH₂(Si)", "length_ang": 2.345, "bond_order": 0.97, "charge": 0.22, "angle_from_the_leaving_atom": 119}, {"atoms": "Si8–Si11", "group": "SiH₂(Si)", "length_ang": 2.345, "bond_order": 0.97, "charge": 0.22, "angle_from_the_leaving_atom": 118}, {"atoms": "Si8–F12", "group": "F", "length_ang": 2.083, "bond_order": 0.18, "charge": -0.67, "hydrogen_bonds_accepted": 2, "angle_from_the_leaving_atom": 82}]}, {"point": "intermediate 1", "what": "an adduct", "molecules": "Si₁₀H₁₆F⁻ + 3 H₂O", "free_energy_at_25_C_kJ_per_mol": {"ωB97M-V": 51.1, "PBE0-D3(BJ)": 57.8, "r²SCAN-D4": 52.8, "LC-ωPBE-D3(BJ)": 65.8, "ωB97M-V in C-PCM": 50.2}, "energy_without_thermal_terms_by_ωB97M-V_kJ_per_mol": -17.1, "centre": "Si8", "centre's_charge": 0.32, "centre's_neighbours": [{"atoms": "Si8–H9", "group": "H, which leaves", "length_ang": 1.492, "bond_order": 0.91, "charge": -0.13}, {"atoms": "Si8–Si7", "group": "SiH₂(Si)", "length_ang": 2.347, "bond_order": 0.97, "charge": 0.21, "angle_from_the_leaving_atom": 118}, {"atoms": "Si8–Si10", "group": "SiH₂(Si)", "length_ang": 2.461, "bond_order": 0.82, "charge": 0.08, "angle_from_the_leaving_atom": 91}, {"atoms": "Si8–Si11", "group": "SiH₂(Si)", "length_ang": 2.347, "bond_order": 0.97, "charge": 0.21, "angle_from_the_leaving_atom": 119}, {"atoms": "Si8–F12", "group": "F", "length_ang": 2.0, "bond_order": 0.22, "charge": -0.66, "hydrogen_bonds_accepted": 2, "angle_from_the_leaving_atom": 84}]}, {"point": "saddle 2", "what": "Between the two ends of its descents, Si8–H9 breaks.", "unstable_mode_per_cm": "156i", "that_mode_mostly_changes": ["Si8–H9"], "free_energy_at_25_C_kJ_per_mol": {"ωB97M-V": 135.3, "PBE0-D3(BJ)": 135.9, "r²SCAN-D4": 127.1, "LC-ωPBE-D3(BJ)": 145.4, "ωB97M-V in C-PCM": 141.2}, "energy_without_thermal_terms_by_ωB97M-V_kJ_per_mol": 86.9, "centre": "Si8", "centre's_charge": 0.57, "centre's_neighbours": [{"atoms": "Si8–H9", "group": "H, which leaves", "length_ang": 2.674, "bond_order": 0.08, "charge": -0.46}, {"atoms": "Si8–Si7", "group": "SiH₂(Si)", "length_ang": 2.346, "bond_order": 0.96, "charge": 0.21, "angle_from_the_leaving_atom": 80}, {"atoms": "Si8–Si10", "group": "SiH₂(Si)", "length_ang": 2.377, "bond_order": 0.91, "charge": 0.17, "angle_from_the_leaving_atom": 172}, {"atoms": "Si8–Si11", "group": "SiH₂(Si)", "length_ang": 2.346, "bond_order": 0.96, "charge": 0.21, "angle_from_the_leaving_atom": 80}, {"atoms": "Si8–F12", "group": "F", "length_ang": 1.654, "bond_order": 0.58, "charge": -0.59, "hydrogen_bonds_accepted": 0, "angle_from_the_leaving_atom": 72}]}, {"point": "intermediate 2", "what": "an intermediate with the bond broken and a new group on the centre", "molecules": "Si₁₀H₁₅F + H⁻ + 3 H₂O", "free_energy_at_25_C_kJ_per_mol": {"ωB97M-V": 132.6, "PBE0-D3(BJ)": 136.4, "r²SCAN-D4": 130.1, "LC-ωPBE-D3(BJ)": 144.2, "ωB97M-V in C-PCM": 131.0}, "energy_without_thermal_terms_by_ωB97M-V_kJ_per_mol": 72.4, "centre": "Si8", "centre's_charge": 0.59, "centre's_neighbours": [{"atoms": "Si8–H9", "group": "H, which leaves", "length_ang": 3.132, "bond_order": 0, "charge": -0.49}, {"atoms": "Si8–Si7", "group": "SiH₂(Si)", "length_ang": 2.358, "bond_order": 0.95, "charge": 0.19, "angle_from_the_leaving_atom": 140}, {"atoms": "Si8–Si10", "group": "SiH₂(Si)", "length_ang": 2.34, "bond_order": 0.96, "charge": 0.2, "angle_from_the_leaving_atom": 57}, {"atoms": "Si8–Si11", "group": "SiH₂(Si)", "length_ang": 2.341, "bond_order": 0.96, "charge": 0.2, "angle_from_the_leaving_atom": 62}, {"atoms": "Si8–F12", "group": "F", "length_ang": 1.658, "bond_order": 0.59, "charge": -0.59, "hydrogen_bonds_accepted": 0, "angle_from_the_leaving_atom": 112}]}, {"point": "saddle 3", "what": "Between the two ends of its descents, H31 moves from O13 to H9 and H35 moves from O15 to O13.", "unstable_mode_per_cm": "1298i", "that_mode_mostly_changes": ["H9–H31", "O13–H31"], "free_energy_at_25_C_kJ_per_mol": {"ωB97M-V": 137.5, "PBE0-D3(BJ)": 139.3, "r²SCAN-D4": 126.8, "LC-ωPBE-D3(BJ)": 147.8, "ωB97M-V in C-PCM": 137.2}, "energy_without_thermal_terms_by_ωB97M-V_kJ_per_mol": 86.0, "centre": "Si8", "centre's_charge": 0.59, "centre's_neighbours": [{"atoms": "Si8–H9", "group": "H₂, which leaves", "length_ang": 3.199, "bond_order": 0, "charge": -0.4}, {"atoms": "Si8–Si7", "group": "SiH₂(Si)", "length_ang": 2.357, "bond_order": 0.95, "charge": 0.19, "angle_from_the_leaving_atom": 140}, {"atoms": "Si8–Si10", "group": "SiH₂(Si)", "length_ang": 2.344, "bond_order": 0.96, "charge": 0.21, "angle_from_the_leaving_atom": 59}, {"atoms": "Si8–Si11", "group": "SiH₂(Si)", "length_ang": 2.344, "bond_order": 0.96, "charge": 0.21, "angle_from_the_leaving_atom": 61}, {"atoms": "Si8–F12", "group": "F", "length_ang": 1.657, "bond_order": 0.59, "charge": -0.59, "hydrogen_bonds_accepted": 0, "angle_from_the_leaving_atom": 111}], "other_changing_bonds": [{"atoms": "H9–H31", "length_ang": 1.061, "bond_order": 0.45}, {"atoms": "O13–H31", "length_ang": 1.202, "bond_order": 0.45}]}, {"point": "the products' complex", "molecules": "Si₁₀H₁₆OF⁻ + H₂ + 2 H₂O", "free_energy_at_25_C_kJ_per_mol": {"ωB97M-V": -2.3, "PBE0-D3(BJ)": 13.9, "r²SCAN-D4": -3.5, "LC-ωPBE-D3(BJ)": 19.0, "ωB97M-V in C-PCM": -10.0}, "energy_without_thermal_terms_by_ωB97M-V_kJ_per_mol": -47.3, "centre": "Si8", "centre's_charge": 0.84, "centre's_neighbours": [{"atoms": "Si8–H9", "group": "H₂, which leaves", "length_ang": 3.865, "bond_order": 0, "charge": -0.0}, {"atoms": "Si8–Si7", "group": "SiH₂(Si)", "length_ang": 2.535, "bond_order": 0.72, "charge": -0.03}, {"atoms": "Si8–Si10", "group": "SiH₂(Si)", "length_ang": 2.358, "bond_order": 0.92, "charge": 0.15}, {"atoms": "Si8–Si11", "group": "SiH₂(Si)", "length_ang": 2.358, "bond_order": 0.91, "charge": 0.17}, {"atoms": "Si8–F12", "group": "F", "length_ang": 1.799, "bond_order": 0.36, "charge": -0.64, "hydrogen_bonds_accepted": 1}, {"atoms": "Si8–O13", "group": "OH", "length_ang": 1.716, "bond_order": 0.67, "charge": -0.86, "hydrogen_bonds_accepted": 1}]}], "barrier": {"at_25_C_kJ_per_mol": {"ωB97M-V": 137.5, "PBE0-D3(BJ)": 139.3, "r²SCAN-D4": 130.1, "LC-ωPBE-D3(BJ)": 147.8, "ωB97M-V in C-PCM": 141.2}, "range_over_the_methods_kJ_per_mol": 17.7, "that_range_as_percent_of_ωB97M-V's_barrier": 13, "by_ωB97M-V_it_runs": "from the separate reactants to saddle 3", "its_parts_by_ωB97M-V_kJ_per_mol": {"energy_in_a_vacuum": 7.8, "the_continuum": 78.2, "zero_point_energy": -7.9, "thermal_enthalpy": -1.7, "minus_T_times_entropy": 61.1}, "the_same_rise_by_the_structures'_B3LYP-D4_kJ_per_mol": 157.0}, "rates": [{"celsius": 25, "barrier_by_ωB97M-V_kJ_per_mol": 137.5, "log10_of_the_rate_per_second_with_1_mol_per_L_of_etchant": {"ωB97M-V": -11.3, "PBE0-D3(BJ)": -11.6, "r²SCAN-D4": -10.0, "LC-ωPBE-D3(BJ)": -13.1, "ωB97M-V in C-PCM": -11.9}, "log10_of_the_dilute_rate_constant_from_the_separate_reactants_by_ωB97M-V_L_per_mol_s": -11.3}, {"celsius": 80, "barrier_by_ωB97M-V_kJ_per_mol": 148.5, "log10_of_the_rate_per_second_with_1_mol_per_L_of_etchant": {"ωB97M-V": -9.1, "PBE0-D3(BJ)": -9.4, "r²SCAN-D4": -8.0, "LC-ωPBE-D3(BJ)": -10.6, "ωB97M-V in C-PCM": -9.5}}], "another_path": {"mechanism": "associative: the centre takes a new group, and the bond breaks afterwards", "points": ["the reactants' complex", "saddle 1", "intermediate 1", {"point": "saddle 4", "what": "Between the two ends of its descents, Si8–H9 breaks and H32 moves from O13 to H9.", "unstable_mode_per_cm": "760i", "that_mode_mostly_changes": ["O13–H32", "H9–H32"], "free_energy_at_25_C_kJ_per_mol": {"ωB97M-V": 153.1, "PBE0-D3(BJ)": 146.1, "r²SCAN-D4": 132.2, "LC-ωPBE-D3(BJ)": 163.2, "ωB97M-V in C-PCM": 153.2}, "energy_without_thermal_terms_by_ωB97M-V_kJ_per_mol": 102.5, "centre": "Si8", "centre's_charge": 0.57, "centre's_neighbours": [{"atoms": "Si8–H9", "group": "H₂, which leaves", "length_ang": 2.059, "bond_order": 0.19, "charge": -0.3}, {"atoms": "Si8–Si7", "group": "SiH₂(Si)", "length_ang": 2.347, "bond_order": 0.95, "charge": 0.21, "angle_from_the_leaving_atom": 84}, {"atoms": "Si8–Si10", "group": "SiH₂(Si)", "length_ang": 2.406, "bond_order": 0.85, "charge": 0.13, "angle_from_the_leaving_atom": 172}, {"atoms": "Si8–Si11", "group": "SiH₂(Si)", "length_ang": 2.347, "bond_order": 0.95, "charge": 0.21, "angle_from_the_leaving_atom": 84}, {"atoms": "Si8–F12", "group": "F", "length_ang": 1.666, "bond_order": 0.56, "charge": -0.6, "hydrogen_bonds_accepted": 0, "angle_from_the_leaving_atom": 77}], "other_changing_bonds": [{"atoms": "H9–H32", "length_ang": 0.974, "bond_order": 0.51}, {"atoms": "O13–H32", "length_ang": 1.291, "bond_order": 0.37}]}, "the products' complex"], "barrier_at_25_C_kJ_per_mol": {"ωB97M-V": 153.1, "PBE0-D3(BJ)": 146.1, "r²SCAN-D4": 132.2, "LC-ωPBE-D3(BJ)": 163.2, "ωB97M-V in C-PCM": 153.2}}, "net_reaction": {"about": "That bond's reaction with the neutral reagent, between separate molecules in the continuum with no explicit water, each at 1 mol/L but for water, which is pure. Against eight measured equilibria, ωB97M-V's net reactions are 28 kJ/mol (109%) too favourable for the four in which HF replaces a borate's OH, and 6 (47%) off on average for the rest. Against the NBS tables (Wagman et al., J. Phys. Chem. Ref. Data 11, Suppl. 2, 1982), ωB97M-V in SMD hydrates a lone HF 14 kJ/mol (43%) too weakly, and a water 4 kJ/mol (16%) too strongly, which by itself makes the side with HF too high.", "smiles": "F + [SiH2]1[SiH]2[SiH2][SiH]3[SiH2][SiH]1[SiH2][SiH]([SiH2]2)[SiH2]3 >> F[Si]12[SiH2][SiH]3[SiH2][SiH]([SiH2][SiH]([SiH2]3)[SiH2]1)[SiH2]2 + [H][H]", "free_energy_at_25_C_kJ_per_mol": {"ωB97M-V": -69.2, "PBE0-D3(BJ)": -60.0, "r²SCAN-D4": -75.1, "LC-ωPBE-D3(BJ)": -63.1, "CCSD(T)": -64.7, "ωB97M-V in C-PCM": -73.7}, "energy_without_thermal_terms_by_ωB97M-V_kJ_per_mol": -64.9}, "other_saddles_or_held_points": {"about": "These are the structures' own B3LYP-D4 energies, with no thermal terms, above the reactants' complex. None is on the paths above.", "list": [{"between": ["the reactants' complex", "intermediate 2"], "is_a_saddle": true, "energy_kJ_per_mol": 145.1, "changing_bonds_ang": ["Si–H 2.30"]}]}, "starts_in_the_search": 8536, "series": ["Si–H on cages cut from silicon, in which what changes is the site", "Si–H at a corner of a ten-atom cage cut from silicon and capped with H, as on a (111) face with each etchant"], "structures_ang": {"the separate cluster": ["Si 2.608 -0.470 -0.555", "Si 1.339 -1.629 1.045", "Si -0.480 -2.666 -0.016", "Si -1.821 -1.046 -1.058", "Si -0.543 0.114 -2.649", "Si 1.279 1.159 -1.601", "Si 0.479 2.664 0.014", "Si -0.793 1.516 1.619", "Si 0.545 -0.113 2.651", "Si -2.605 0.468 0.556", "H 3.126 -1.426 -1.574", "H 3.776 0.179 0.103", "H 2.189 -2.660 1.708", "H -1.287 -3.418 0.986", "H 0.016 -3.638 -1.030", "H -2.979 -1.706 -1.727", "H -0.052 -0.833 -3.688", "H -1.392 1.138 -3.322", "H 2.089 1.896 -2.615", "H -0.364 3.701 -0.643", "H 1.624 3.352 0.674", "H -1.299 2.478 2.642", "H -0.253 -0.840 3.678", "H 1.694 0.539 3.339", "H -3.433 -0.253 1.562", "H -3.466 1.494 -0.097"], "the reactants' complex": ["Si 3.233 -1.473 0.691", "Si 1.865 -3.154 -0.211", "Si 1.169 -2.517 -2.361", "Si -0.034 -0.503 -2.246", "Si 1.379 1.144 -1.352", "Si 2.036 0.544 0.819", "Si 0.177 0.201 2.208", "Si -1.230 -1.434 1.284", "H -2.423 -1.624 2.159", "Si -0.018 -3.442 1.161", "Si -1.913 -0.853 -0.885", "F -2.100 3.292 0.064", "O 0.027 4.267 1.170", "O -2.155 3.004 -2.506", "O -3.553 1.980 1.758", "H 4.439 -1.293 -0.164", "H 3.693 -1.875 2.050", "H 2.629 -4.434 -0.289", "H 0.315 -3.586 -2.949", "H 2.359 -2.348 -3.242", "H -0.468 -0.105 -3.616", "H 2.594 1.251 -2.208", "H 0.704 2.468 -1.356", "H 2.908 1.608 1.397", "H 0.650 -0.267 3.541", "H -0.563 1.476 2.415", "H 0.414 -3.856 2.525", "H -0.881 -4.523 0.609", "H -2.709 -1.979 -1.451", "H -2.782 0.350 -0.860", "H 0.291 3.621 1.841", "H -0.790 3.874 0.748", "H -2.111 3.106 -1.513", "H -1.232 2.927 -2.786", "H -2.942 1.680 2.446", "H -2.977 2.474 1.108"], "saddle 1": ["Si 0.385 -0.916 3.924", "Si -0.879 0.633 2.697", "Si 0.582 2.139 1.649", "Si 2.065 0.980 0.250", "Si 3.257 -0.575 1.538", "Si 1.728 -2.115 2.423", "Si 0.386 -2.960 0.685", "Si -0.910 -1.373 -0.642", "H -1.480 -2.456 -1.493", "Si -2.188 -0.548 1.141", "Si 0.941 -0.185 -1.455", "F -2.096 -0.171 -1.862", "O -1.735 0.164 -4.436", "O -2.047 2.487 -1.541", "O -1.092 2.832 -4.210", "H 1.215 -0.221 4.950", "H -0.540 -1.833 4.650", "H -1.778 1.389 3.622", "H -0.179 3.161 0.879", "H 1.363 2.865 2.692", "H 3.016 1.954 -0.367", "H 4.017 0.111 2.622", "H 4.254 -1.266 0.669", "H 2.471 -3.179 3.166", "H -0.500 -3.984 1.331", "H 1.314 -3.766 -0.176", "H -3.328 0.320 0.733", "H -2.782 -1.703 1.881", "H 1.924 -1.163 -2.012", "H 0.635 0.772 -2.552", "H -0.992 -0.391 -4.715", "H -1.854 -0.032 -3.468", "H -1.702 2.742 -2.422", "H -2.086 1.503 -1.593", "H -0.127 2.917 -4.194", "H -1.258 1.869 -4.365"], "intermediate 1": ["Si 0.001 -1.091 3.481", "Si -1.741 -2.175 2.349", "Si -0.711 -3.801 1.012", "Si 0.529 -2.698 -0.644", "Si 2.199 -1.395 0.362", "Si 1.257 0.101 1.901", "Si -0.159 1.631 0.813", "Si -1.575 0.588 -0.742", "H -2.806 1.310 -1.176", "Si -2.858 -0.627 0.971", "Si -0.938 -1.353 -1.897", "F -0.682 1.642 -2.188", "O 2.391 4.133 -1.985", "O -0.441 4.341 -2.251", "O 1.925 1.500 -2.618", "H -0.537 -0.134 4.491", "H 0.861 -2.066 4.212", "H -2.631 -2.850 3.345", "H -1.729 -4.668 0.352", "H 0.169 -4.692 1.823", "H 1.174 -3.699 -1.546", "H 2.945 -0.636 -0.686", "H 3.192 -2.274 1.045", "H 2.355 0.848 2.584", "H -0.997 2.267 1.874", "H 0.693 2.713 0.245", "H -3.991 -1.403 0.363", "H -3.539 0.314 1.924", "H -0.308 -1.097 -3.224", "H -2.154 -2.180 -2.161", "H 2.619 4.196 -1.045", "H 2.315 3.162 -2.162", "H 0.531 4.400 -2.140", "H -0.610 3.373 -2.217", "H 2.300 0.840 -2.015", "H 0.950 1.483 -2.449"], "saddle 2": ["Si -0.104 1.985 -3.226", "Si -1.768 0.350 -2.998", "Si -0.778 -1.761 -3.248", "Si 0.792 -2.075 -1.533", "Si 2.444 -0.420 -1.726", "Si 1.475 1.707 -1.515", "Si 0.425 1.967 0.576", "Si -1.096 0.206 0.877", "H 0.414 -0.090 3.065", "Si -2.700 0.518 -0.850", "Si -0.320 -1.982 0.540", "F -2.075 0.382 2.199", "O -0.661 -1.862 4.415", "O -0.386 1.875 4.336", "O 2.716 -0.542 2.322", "H -0.708 3.344 -3.138", "H 0.557 1.864 -4.556", "H -2.826 0.546 -4.032", "H -1.818 -2.825 -3.179", "H -0.112 -1.857 -4.577", "H 1.419 -3.422 -1.674", "H 3.073 -0.529 -3.073", "H 3.514 -0.615 -0.711", "H 2.536 2.749 -1.642", "H 1.459 2.108 1.628", "H -0.363 3.233 0.540", "H -3.336 1.860 -0.708", "H -3.785 -0.497 -0.713", "H -1.519 -2.865 0.445", "H 0.554 -2.525 1.608", "H -0.332 -2.694 4.043", "H -0.211 -1.149 3.861", "H -0.042 1.075 3.827", "H -1.300 1.960 4.027", "H 3.092 0.335 2.153", "H 1.775 -0.350 2.634"], "intermediate 2": ["Si 2.785 1.527 -1.545", "Si 1.753 1.149 0.535", "Si 1.923 -1.147 0.949", "Si 0.686 -2.339 -0.639", "Si 1.708 -1.956 -2.721", "Si 1.644 0.338 -3.220", "Si -0.601 1.035 -3.316", "Si -1.592 0.650 -1.211", "H -0.823 -0.350 1.656", "Si -0.427 1.975 0.326", "Si -1.547 -1.663 -0.848", "F -3.169 1.154 -1.289", "O -3.194 0.045 2.119", "O -0.006 0.448 3.822", "O -2.620 0.690 4.775", "H 4.206 1.078 -1.520", "H 2.779 2.980 -1.880", "H 2.491 1.924 1.576", "H 1.629 -1.545 2.348", "H 3.356 -1.512 0.706", "H 0.736 -3.802 -0.346", "H 3.126 -2.415 -2.691", "H 1.008 -2.719 -3.793", "H 2.286 0.583 -4.545", "H -1.310 0.274 -4.383", "H -0.665 2.482 -3.667", "H -0.272 3.305 -0.359", "H -1.140 2.267 1.591", "H -2.060 -2.298 -2.105", "H -2.428 -2.136 0.247", "H -2.209 -0.135 1.911", "H -3.634 -0.799 1.938", "H -0.327 0.104 2.913", "H 0.547 -0.268 4.167", "H -2.990 0.454 3.894", "H -1.653 0.622 4.606"], "saddle 3": ["Si 2.789 1.728 -1.298", "Si 1.689 1.119 0.689", "Si 1.977 -1.193 0.930", "Si 0.904 -2.320 -0.820", "Si 2.001 -1.702 -2.804", "Si 1.804 0.617 -3.119", "Si -0.472 1.189 -3.274", "Si -1.533 0.568 -1.263", "H -0.851 -0.737 1.576", "Si -0.529 1.831 0.437", "Si -1.356 -1.763 -1.100", "F -3.135 0.981 -1.366", "O -3.029 -0.466 2.127", "O -0.114 0.000 3.968", "O -2.810 0.685 4.496", "H 4.232 1.362 -1.230", "H 2.704 3.200 -1.509", "H 2.322 1.844 1.829", "H 1.612 -1.710 2.272", "H 3.441 -1.453 0.758", "H 1.032 -3.796 -0.638", "H 3.444 -2.067 -2.731", "H 1.410 -2.417 -3.969", "H 2.489 1.014 -4.384", "H -1.086 0.484 -4.433", "H -0.609 2.655 -3.504", "H -0.451 3.230 -0.097", "H -1.311 1.907 1.692", "H -1.762 -2.307 -2.434", "H -2.256 -2.379 -0.097", "H -1.876 -0.624 1.826", "H -3.386 -1.366 2.166", "H -0.327 -0.310 3.053", "H -0.984 0.319 4.292", "H -2.965 0.254 3.599", "H -3.006 1.624 4.362"], "the products' complex": ["Si -3.195 -1.260 1.076", "Si -2.291 0.856 0.628", "Si -2.289 1.210 -1.690", "Si -1.092 -0.489 -2.775", "Si -2.024 -2.567 -2.222", "Si -1.786 -2.852 0.090", "Si 0.445 -2.403 0.701", "Si 1.486 -0.151 0.181", "H 0.867 3.529 -0.827", "Si -0.116 0.944 1.521", "Si 1.172 -0.481 -2.133", "F 2.313 1.411 -0.155", "O 2.959 -0.639 0.914", "O 3.143 3.333 1.541", "O 3.818 1.007 3.030", "H -3.268 -1.456 2.553", "H -4.585 -1.368 0.546", "H -3.132 1.907 1.276", "H -1.698 2.539 -2.011", "H -3.695 1.224 -2.191", "H -1.182 -0.276 -4.252", "H -3.457 -2.633 -2.632", "H -1.302 -3.638 -2.968", "H -2.243 -4.224 0.472", "H 1.222 -3.541 0.094", "H 0.488 -2.719 2.173", "H -0.186 0.280 2.858", "H 0.192 2.380 1.796", "H 1.725 -1.812 -2.529", "H 1.870 0.523 -2.992", "H 2.988 -1.550 1.240", "H 3.629 1.890 2.649", "H 2.794 2.692 0.882", "H 0.528 4.171 -1.055", "H 3.548 0.393 2.312", "H 2.355 3.768 1.900"], "saddle 4": ["Si -0.336 2.275 -2.755", "Si -2.128 0.760 -2.737", "Si -1.210 -1.367 -3.105", "Si 0.171 -1.917 -1.290", "Si 1.916 -0.355 -1.171", "Si 1.061 1.815 -0.926", "Si -0.254 2.063 1.007", "Si -1.792 0.301 1.192", "H -0.787 -0.099 2.943", "Si -3.237 0.818 -0.662", "Si -1.178 -1.894 0.635", "F -2.971 0.460 2.358", "O 1.387 -0.607 3.328", "O 2.505 -2.744 2.153", "O 3.376 0.982 2.472", "H -0.834 3.676 -2.654", "H 0.421 2.154 -4.033", "H -3.065 1.092 -3.852", "H -2.289 -2.388 -3.229", "H -0.430 -1.376 -4.375", "H 0.742 -3.283 -1.481", "H 2.706 -0.419 -2.433", "H 2.845 -0.687 -0.054", "H 2.189 2.791 -0.890", "H 0.597 2.246 2.210", "H -1.038 3.321 0.828", "H -3.843 2.179 -0.528", "H -4.385 -0.136 -0.756", "H -2.430 -2.630 0.289", "H -0.528 -2.634 1.745", "H 1.434 -0.700 4.292", "H 0.146 -0.318 3.121", "H 2.070 -1.957 2.589", "H 2.870 -2.392 1.328", "H 2.623 0.406 2.788", "H 3.677 0.562 1.653"]}, "run_times": ["search by a learned potential (OrbMol-v2) plus a model of solvation (36 atoms): 919 s on 32 vCPUs (AMD EPYC).", "convergence of saddles, with the descents to their ends, by B3LYP-D4 in C-PCM water, in PySCF, 6 runs (36 atoms): 1,102 to 3,373 s each on 16 vCPUs (AMD EPYC, Intel Xeon).", "relaxation of the lowest candidates by B3LYP-D4 in C-PCM water, in PySCF, 6 runs (26 to 36 atoms): 52 to 1,342 s each on 16 vCPUs (AMD EPYC, Intel Xeon).", "vibrations by B3LYP-D4 in C-PCM water, in PySCF, 18 runs (26 to 36 atoms): 543 to 1,408 s each on 32 vCPUs (AMD EPYC, Intel Xeon).", "search by a learned potential (OrbMol-v2) plus a model of solvation, 3 runs (10 to 26 atoms): 37 to 170 s each on 16 vCPUs (AMD EPYC, Intel Xeon).", "relaxation of the lowest candidates by B3LYP-D4 in C-PCM water, in PySCF, 3 runs (2 to 10 atoms): 12 to 149 s each on 4 vCPUs (AMD EPYC, Intel Xeon).", "vibrations by B3LYP-D4 in C-PCM water, in PySCF, 3 runs (2 to 10 atoms): 4 to 75 s each on 4 vCPUs (AMD EPYC, Intel Xeon).", "search by a learned potential (OrbMol-v2) plus a model of solvation, 2 runs (2 atoms): 11 to 13 s each on 4 vCPUs (AMD EPYC).", "def2-TZVPD single points in PySCF, in four functionals in SMD water, and in ωB97M-V also in C-PCM and a vacuum, 9 runs (26 to 36 atoms): 487 to 1,788 s each on 8 vCPUs (AMD EPYC, Intel Xeon).", "def2-TZVPD single points in PySCF, in four functionals in SMD water, and in ωB97M-V also in C-PCM and a vacuum, 4 runs (2 to 26 atoms): 5 to 874 s each on 4 vCPUs (AMD EPYC, Intel Xeon)."]}